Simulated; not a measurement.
{"material": "amorphous In₆₈Ge₁₉Zn₁₃ oxide", "family": "amorphous oxide semiconductors", "design": {"base": "In", "second": "Zn", "second_percent": 13, "third": "Ge", "third_percent": 19, "fourth": null, "fourth_percent": 0}, "nominal_atomic_percent": {"Ge": 7.51, "In": 26.88, "O": 60.47, "Zn": 5.14}, "method": "One cell of this glass, which learned potentials quenched from the melt and DFT then relaxed. One cell's values scatter about the glass's. Springs kept the hot anions from pairing. So fast a quench leaves more disorder than a real glass has, and the composition may really crystallise or unmix. VASP then calculated the cells in r²SCAN+rVV10 at one k-point, without spin. A cell counts as relaxed if no force is over 0.15 eV/Å. A learned potential proposes how the ions follow a strain or a field, and directions in which it slides are pinned. That can leave one cell's modulus a fifth too high. The moduli are Voigt's averages, an upper bound. Neighbours are counted within 1.32 times the cation's usual distance to its three nearest anions, and their means are over the cations. The mean bond length averages each kind of bond's median. The formation energy is from the elements' crystals and molecules, whose runs had their own cutoff and k-meshes, with no correction. The electrons' responses are plain r²SCAN's. The spectrum is of independent electrons on a finer mesh, with the empty bands raised by HSE06's shift. Tauc's line is fitted where α is 30,000 to 200,000 per cm, and no gap is given where it ends well below the cells' lowest transitions. The index is at 633 nm, from ε∞ in a finite field, with that spectrum's dispersion.", "check_against_measurements": {"summary": "Against measurements on dense films and bulk glasses of oxides and oxynitrides, this method's mean error, and its root-mean-square error in a change, were: density 1% low and 5% (45 cases); Young's modulus 18% low and 21% (29 cases); index 1% high and 3% (34 cases); dielectric constant κ 3% low and 37% (76 cases); Tauc gap 13% low and 23% (31 cases, and 1 with no value). Over amorphous materials of all sorts, they were 1% high and 2% for 50 bond lengths, and 1% high and 13% for 53 coordination numbers. No formation energy or thermal conductivity was compared.", "properties": {"density": {"bar": "met", "least_change_taken_as_resolved": "12%"}, "Young's modulus": {"bar": "missed, with an error in a change of 21% (23% among films), against a bar of 11% and 64% for predicting no change", "least_change_taken_as_resolved": "26%"}, "refractive index": {"bar": "missed, with an error in a change of 4.1% among films, against a bar of 3.5% and 19% for predicting no change", "least_change_taken_as_resolved": "7%"}, "dielectric constant κ": {"bar": "missed, with an error in a change of 37% (45% among films), against a bar of 15% and 90% for predicting no change", "least_change_taken_as_resolved": "57%"}, "mean bond length": {"bar": "missed, with an error in a change of 2.7% among films, against a bar of 2% and 22% for predicting no change", "least_change_taken_as_resolved": "4%"}, "mean coordination number": {"bar": "missed, with an error in a change of 13% (15% among films), against a bar of 10% and 69% for predicting no change", "least_change_taken_as_resolved": "17%"}}}, "atoms_in_the_cell": {"Ge": 7, "In": 26, "O": 58, "Zn": 5}, "density_g_per_cm3": 6.389, "youngs_modulus_gpa": 98.627, "mean_coordination": 5.263, "mean_bond_length_angstrom": 2.081, "formation_energy_ev_per_atom": -1.77, "bulk_modulus_gpa": 109.064, "shear_modulus_gpa": 36.548, "failures": [], "structure_from_the_learned_potential": {"cubic_cell_side_angstrom": 10.743, "positions_angstrom": {"Ge": [[6.62, 3.662, 5.817], [1.974, 5.057, 5.001], [8.189, 8.437, 1.662], [9.393, 3.147, 3.792], [5.365, 8.94, 3.1], [2.377, 0.944, 7.965], [2.302, 9.378, 4.488]], "In": [[9.581, 5.317, 0.865], [3.586, 6.101, 9.928], [6.812, 7.556, 9.236], [10.458, 7.687, 4.27], [1.51, 3.977, 1.862], [0.831, 8.293, 0.917], [2.986, 6.623, 2.389], [8.282, 0.243, 3.792], [1.761, 7.266, 7.221], [7.54, 6.013, 3.399], [4.798, 3.268, 3.376], [9.161, 2.114, 7.03], [5.861, 1.175, 8.557], [6.26, 0.436, 0.951], [4.515, 9.025, 7.451], [4.82, 0.595, 5.303], [1.515, 1.869, 4.895], [3.715, 3.757, 7.495], [0.636, 4.053, 9.229], [9.358, 5.475, 6.582], [9.051, 10.12, 9.545], [4.038, 2.736, 0.184], [7.635, 8.623, 6.121], [6.853, 4.394, 9.1], [8.891, 2.201, 0.535], [3.728, 9.505, 10.509]], "O": [[9.894, 8.376, 2.293], [5.416, 9.098, 9.316], [10.572, 5.872, 9.898], [0.916, 6.04, 1.796], [0.457, 3.132, 3.59], [7.938, 5.872, 8.142], [8.278, 8.566, 8.106], [5.393, 4.659, 6.635], [7.447, 0.974, 10.008], [5.496, 2.328, 1.687], [4.671, 7.299, 3.466], [2.932, 7.606, 0.522], [9.167, 9.561, 5.046], [1.715, 8.04, 3.409], [3.331, 7.55, 8.395], [10.553, 6.987, 7.247], [1.032, 8.747, 5.744], [10.194, 3.766, 7.566], [10.138, 0.751, 10.669], [7.163, 2.787, 7.414], [0.364, 5.683, 4.928], [7.956, 8.641, 10.67], [6.088, 2.296, 4.861], [7.998, 10.302, 1.857], [8.597, 6.868, 5.072], [3.729, 9.801, 3.359], [2.172, 3.614, 5.973], [5.986, 10.61, 6.948], [7.08, 8.135, 3.101], [8.042, 6.586, 1.437], [10.693, 8.762, 9.859], [5.995, 4.86, 4.195], [5.07, 3.209, 9.141], [3.853, 1.652, 7.205], [5.307, 9.376, 1.376], [2.394, 2.096, 1.379], [3.401, 9.807, 5.849], [2.022, 10.141, 0.867], [3.355, 4.689, 0.8], [8.089, 3.967, 10.689], [5.638, 5.977, 9.817], [9.366, 0.227, 7.652], [2.925, 4.713, 3.494], [6.199, 10.269, 4.098], [1.326, 0.026, 3.91], [3.495, 1.778, 4.08], [5.799, 7.749, 6.333], [0.019, 3.456, 0.461], [8.336, 4.002, 5.343], [1.115, 0.951, 6.731], [2.781, 10.141, 8.593], [2.427, 4.948, 8.582], [4.624, 0.769, 10.309], [9.098, 4.654, 2.904], [9.487, 1.711, 4.982], [2.996, 6.271, 5.771], [8.558, 2.05, 2.643], [1.935, 2.124, 9.234]], "Zn": [[9.768, 7.329, 8.951], [10.566, 10.136, 6.416], [2.7, 0.483, 2.444], [1.227, 1.037, 0.097], [4.958, 6.341, 5.32]]}}, "structure_relaxed_by_dft": {"cubic_cell_side_angstrom": 10.726, "positions_angstrom": {"Ge": [[6.614, 3.654, 5.796], [1.96, 5.046, 4.992], [8.177, 8.44, 1.653], [9.375, 3.165, 3.797], [5.361, 8.92, 3.106], [2.377, 0.94, 7.961], [2.294, 9.354, 4.493]], "In": [[9.559, 5.319, 0.872], [3.588, 6.085, 9.916], [6.81, 7.539, 9.233], [10.429, 7.68, 4.266], [1.509, 3.974, 1.863], [0.832, 8.253, 0.913], [2.986, 6.618, 2.396], [8.265, 0.264, 3.796], [1.758, 7.252, 7.228], [7.511, 6.019, 3.38], [4.788, 3.255, 3.361], [9.167, 2.102, 7.037], [5.865, 1.17, 8.538], [6.253, 0.434, 0.951], [4.522, 9.004, 7.442], [4.81, 0.599, 5.3], [1.493, 1.864, 4.892], [3.698, 3.743, 7.488], [0.638, 4.046, 9.229], [9.347, 5.471, 6.565], [9.041, 10.104, 9.51], [4.011, 2.713, 0.166], [7.625, 8.622, 6.102], [6.84, 4.38, 9.087], [8.88, 2.202, 0.531], [3.724, 9.483, 10.5]], "O": [[9.879, 8.355, 2.285], [5.414, 9.079, 9.309], [10.561, 5.866, 9.892], [0.911, 6.043, 1.797], [0.461, 3.155, 3.595], [7.925, 5.853, 8.125], [8.259, 8.545, 8.084], [5.374, 4.645, 6.621], [7.44, 0.985, 9.994], [5.477, 2.319, 1.673], [4.678, 7.27, 3.468], [2.941, 7.587, 0.526], [9.161, 9.544, 5.013], [1.71, 8.02, 3.405], [3.338, 7.537, 8.392], [10.535, 6.977, 7.24], [1.032, 8.725, 5.746], [10.192, 3.763, 7.556], [10.137, 0.817, 10.522], [7.16, 2.784, 7.394], [0.344, 5.674, 4.92], [7.929, 8.664, 10.646], [6.091, 2.276, 4.843], [8.005, 10.308, 1.855], [8.567, 6.854, 5.065], [3.724, 9.777, 3.362], [2.161, 3.604, 5.969], [5.989, 10.585, 6.936], [7.076, 8.133, 3.102], [8.006, 6.591, 1.404], [10.676, 8.747, 9.851], [5.994, 4.832, 4.189], [5.059, 3.199, 9.12], [3.851, 1.64, 7.18], [5.305, 9.354, 1.378], [2.384, 2.085, 1.387], [3.397, 9.791, 5.854], [2.015, 10.111, 0.877], [3.349, 4.663, 0.791], [8.075, 3.971, 10.675], [5.636, 5.962, 9.815], [9.308, 0.2, 7.608], [2.924, 4.706, 3.49], [6.195, 10.255, 4.104], [1.32, 0.023, 3.913], [3.483, 1.781, 4.081], [5.791, 7.737, 6.31], [0.017, 3.454, 0.474], [8.34, 3.992, 5.323], [1.093, 0.963, 6.745], [2.766, 10.111, 8.589], [2.414, 4.954, 8.56], [4.616, 0.757, 10.284], [9.075, 4.671, 2.895], [9.494, 1.712, 4.981], [2.982, 6.264, 5.764], [8.546, 2.064, 2.639], [1.98, 2.144, 9.232]], "Zn": [[9.732, 7.309, 8.94], [10.549, 10.116, 6.399], [2.699, 0.48, 2.45], [1.229, 1.019, 0.111], [4.945, 6.318, 5.33]]}}, "run_times": ["melt and quench on the learned potential PET-MAD-S 1.6 (with VASP's single points, to correct its pressure), 6 runs (96 to 104 atoms): 1,970 to 4,663 s each on 16 vCPUs (AMD EPYC, Intel Xeon).", "r²SCAN+rVV10 relaxation in VASP, 6 runs (96 to 104 atoms): 621 to 1,808 s each on 16 vCPUs (AMD EPYC, Intel Xeon).", "r²SCAN response to a field in VASP, 4 runs (96 to 99 atoms): 1,329 to 2,879 s each on 16 vCPUs (AMD EPYC, Intel Xeon).", "r²SCAN+rVV10 force constants in VASP, 4 runs (96 to 99 atoms): 1,477 to 1,649 s each on 16 vCPUs (AMD EPYC, Intel Xeon).", "r²SCAN+rVV10 elastic constants in VASP, 6 runs (96 to 104 atoms): 2,679 to 3,246 s each on 16 vCPUs (AMD EPYC, Intel Xeon).", "HSE06 levels in VASP, 4 runs (96 to 99 atoms): 274 to 343 s each on 16 vCPUs (AMD EPYC).", "r²SCAN optical spectrum in VASP, 4 runs (96 to 99 atoms): 1,155 to 3,544 s each on 16 vCPUs (AMD EPYC, Intel Xeon)."]}